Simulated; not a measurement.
{"film": "amorphous In–Zn oxide (In:Zn = 1:3)", "defect": "two H in an oxygen vacancy", "method": "Plane-wave PAW DFT in VASP 6.6.1, with the potentials In_d, Ga_d_GW, Zn, O and H, at 450 eV, in a periodic amorphous cell of about 72 metal atoms, made self-consistent at the one k-point (¼, ¼, ¼). Each run begins with a rough one in PBEsol, which in a charged cell gives a BRMIX warning, as it starts from neutral atoms. Every run is a single point at a structure that r²SCAN relaxed in our DFT code, in a cell that a learned potential had quenched. A defect's structure is a minimum from a search about one site. It needn't be the lowest there, nor its charge the stable one. The cell has one defect for about 100 O, and a uniform background cancels any charge. Its O are matched to the perfect film's by the least movement, which also names any vacant site, and a distance from the defect is from the nearest of that site and its H. r²SCAN and LAK are meta-GGAs, and HSE06 is a screened hybrid. A shift is a core electron's binding energy, as XPS sees it, less its element's mean in the perfect cell. An initial-state shift has no hole, and is that of the depth of r²SCAN's 1s level, for the metals too. A shift with the hole comes from the cost in total energy of taking an electron from one atom's O 1s, In 3d, Ga 2p or Zn 2p shell and out of the cell, while the valence electrons relax, without spin, and the atoms and the other core electrons are held. That cost less the 1s level's depth is set against its mean over eight O, or two atoms of that metal, drawn at random from the perfect cell, and the difference is added to the initial-state shift. A defect's cell is aligned with the perfect one on the levels of the half of the atoms that lie furthest from the defect. The atoms described are any hydroxyl's O, the nearest metal to any H on metal and, where electrons are trapped, the nearby metal or pair of metals whose spheres gain most s electrons in r²SCAN. Beside an H, those must also match the metals that hold the electrons in our DFT code. If that leaves no O or no metal, the most changed one is added, which is that within 4 Å whose 1s level the defect moves most, up or down. In, Ga and Zn count as bonded to O within 2.65, 2.35 and 2.5 Å, and to H within 2.45, 2.2 and 2.25, and H to O within 1.3. Sites with no such form, which can be most of them, give no value. Two sites that lead to one form count once, and a quantity is over those that have it in all its methods.", "film's_making": "The film is modelled by 7 cubic, periodic and stoichiometric cells of 153 atoms, with no surface and no hydrogen of their own. A learned potential cooled each from a melt, at 30 K/ps from 1,900 to 700 K, at no pressure. Most compositions were cooled more slowly, but those like this one then tend to crystallise. 3 more of this film's cells were dropped for beginning to crystallise. r²SCAN relaxed the cells to zero pressure, though a cube keeps a shear stress of about 1 GPa, and aged them: it put a vacancy (neutral, and +2) or a proton at each O, or a hydride beside each metal atom, relaxed, undid that and relaxed again, and kept any form that was over 0.04 eV lower with no O–O or metal–metal bond. A wider search can still find lower ones. A sputtered or ALD film isn't made so, and its structure may differ.", "known_errors": "An initial-state shift can have the wrong sign beside a defect: in our first 450 or so defects, r²SCAN's hole added 0.4 to 1.0 eV at a hydroxyl, and took 0.3 to 1.0 eV from a metal with trapped electrons, 0.2 ± 0.1 from a hydride's metal and 0.1 ± 0.2 from an O beside a vacancy. Beside a charged defect that was alone, with no free carriers, the shifts would be roughly 0.2 eV higher for each positive charge and lower for each negative one, which can be 100% of them, and that isn't added. The few drawn atoms leave the zero of the shifts with a hole unsure by about 0.04 eV, or 8% of a shift of 0.5 eV. In five defects' cells, a cutoff of 600 eV or four k-points moved r²SCAN's shifts by at most 0.01 eV, or 2% of their mean size. Between gases, such shifts were within about 5% of those of PySCF with all electrons, though each metal had only two or three gases. No larger cell was tried, and no second code has repeated a film.", "lab_check": "Against hydroxyls' measured O 1s shifts in eight crystalline hydroxides and oxyhydroxides, r²SCAN's were 14% (0.16 eV) off on average, mostly too small, which passes our bar of 25%. LAK's and HSE06's were 12% off. In amorphous InGaZnO₄, ZnGa₂O₄ and ZnAl₂O₄, seven separations of O 1s from a metal's line, less the same in that metal's own oxide, were 92% (0.23 eV) off in r²SCAN, which misses that bar, though the sources themselves scatter by 0.1 to 0.3 eV. The shifts of metal–metal bonds in GaSe and InSe had the right sign and were 33% too small, but are too few for a test. No shift at a vacancy or a hydride was checked.", "summary_of": "XPS shifts", "density_g/cm³": 6.03, "cells": 7, "the O 1s shift of a hydroxyl's O at charge +2, with the hole, in eV": {"values": 7, "mean": {"r²SCAN": 1.72, "LAK": 1.87, "HSE06": 1.76}, "standard_deviation": {"r²SCAN": 0.32, "LAK": 0.32, "HSE06": 0.33}, "least": {"r²SCAN": 1.31, "LAK": 1.45, "HSE06": 1.34}, "most": {"r²SCAN": 2.14, "LAK": 2.25, "HSE06": 2.19}}, "the O 1s shift of the most changed O within 4 Å at charge 0, with the hole, in eV": {"values": 7, "how_many_of_those_are_of_a_form_that": {"leaves a lasting rearrangement of the film": 2}, "mean": {"r²SCAN": -0.34, "LAK": -0.35, "HSE06": -0.36}, "standard_deviation": {"r²SCAN": 0.35, "LAK": 0.36, "HSE06": 0.37}, "least": {"r²SCAN": -0.99, "LAK": -1.0, "HSE06": -1.02}, "most": {"r²SCAN": 0.07, "LAK": 0.07, "HSE06": 0.07}}, "the Zn 2p shift of the nearest metal to an H on metal at charge +2, with the hole, in eV": {"values": 5, "mean": {"r²SCAN": 0.53, "LAK": 0.52, "HSE06": 0.54}, "standard_deviation": {"r²SCAN": 0.27, "LAK": 0.29, "HSE06": 0.29}, "least": {"r²SCAN": 0.25, "LAK": 0.23, "HSE06": 0.25}, "most": {"r²SCAN": 0.91, "LAK": 0.91, "HSE06": 0.93}}, "the Zn 2p shift of the nearest metal to an H on metal at charge 0, with the hole, in eV": {"values": 11, "how_many_of_those_are_of_a_form_that": {"leaves a lasting rearrangement of the film": 4}, "mean": {"r²SCAN": 0.17, "LAK": 0.14, "HSE06": 0.16}, "standard_deviation": {"r²SCAN": 0.19, "LAK": 0.22, "HSE06": 0.21}, "least": {"r²SCAN": -0.27, "LAK": -0.37, "HSE06": -0.33}, "most": {"r²SCAN": 0.46, "LAK": 0.47, "HSE06": 0.49}}, "the change from the perfect film in the mean initial-state shift of the O other than a hydroxyl's within 4 Å of the defect at charge +2, in eV": {"values": 7, "mean": {"r²SCAN": 0.14}, "standard_deviation": {"r²SCAN": 0.05}, "least": {"r²SCAN": 0.06}, "most": {"r²SCAN": 0.21}}, "the change from the perfect film in the mean initial-state shift of the O within 4 Å of the defect at charge 0, in eV": {"values": 7, "how_many_of_those_are_of_a_form_that": {"leaves a lasting rearrangement of the film": 2}, "mean": {"r²SCAN": -0.01}, "standard_deviation": {"r²SCAN": 0.03}, "least": {"r²SCAN": -0.07}, "most": {"r²SCAN": 0.03}}, "the change from the perfect film in the number of the cell's O other than a hydroxyl's with an initial-state shift of over +0.8 eV at charge +2": {"values": 7, "mean": {"r²SCAN": 0.29}, "standard_deviation": {"r²SCAN": 0.76}, "least": {"r²SCAN": 0.0}, "most": {"r²SCAN": 2.0}}, "the change from the perfect film in the number of the cell's O with an initial-state shift of over +0.8 eV at charge 0": {"values": 7, "how_many_of_those_are_of_a_form_that": {"leaves a lasting rearrangement of the film": 2}, "mean": {"r²SCAN": 0.0}, "standard_deviation": {"r²SCAN": 0.0}, "least": {"r²SCAN": 0.0}, "most": {"r²SCAN": 0.0}}}